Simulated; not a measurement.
{"formula": "Ta3CoB7", "space_group": "Cmcm", "property": "relaxed structure and formation energy", "method": {"name": "r²SCAN", "program": "dft", "known_error": "On alloys and other crystals with few anions or none in our tests, it missed measured formation enthalpies by 0.05 eV per atom and volumes by 1.5% on average. Its competing phases and elements may have used any of our builds. Put on one zero, their energies agreed within 0.13 meV per atom in nine of ten, but about one magnetic run in fifty ended in another state."}, "notes": ["A learned potential took the relaxation's first steps, and DFT finished it. No distortion of lower symmetry was looked for, except any that an order of spins or orbitals brings, so the crystal may be unstable against one.", "The values with spin–orbit coupling rest on a further run, with no atom moved. All the others leave it out.", "The hull is built from a list of measured and predicted phases of these elements, in the same method. Most of those were relaxed by a learned potential and then loosely by DFT, which in a few left the potential's cell as it was.", "In our tests the cohesive energies of 22 transition metals missed by 0.4 eV per atom on average, and a compound carries its elements' errors in proportion.", "The states at the Fermi level are averaged over about 0.1 eV.", "A label such as Ta1 counts that element's sites, in the structure's order.", "The formation energy is relative to bcc Ta, ferromagnetic fcc Co (lower in r²SCAN than its usual form) and α-rhombohedral B.", "Our list of phases has no other structure of this formula, so none was compared.", "r²SCAN puts the magnetic metals Cr, Fe and Co too low in energy beside many of their compounds, so one that has been made can seem unstable, most of all where that element is among its competing phases. In our tests, the formation energies of CoSb, Co₂P, Zr₂Co, HfCo₂, FeGe, FeSi and Cr₃Si lay about 0.1 to 0.2 eV per atom above measured ones, but those of Pt's alloys with Cr or Fe (CrPt₃, FePt, FePt₃ and Fe₃Pt) lay about as far below."], "values": {"formation_energy_eV_per_atom": -0.596, "energy_above_hull_meV_per_atom": 79, "cohesive_energy_eV_per_atom": 7.13, "band_gap_eV": 0.0, "states_at_fermi_level_per_eV_per_atom": 0.34, "unenhanced_sommerfeld_coefficient_mJ_per_K2_per_mol_of_atoms": 0.8, "density_g_per_cm3": 11.43, "volume_Å3_per_atom": 8.95, "magnetic_order": "none", "formation_energy_with_spin_orbit_eV_per_atom": -0.591, "band_gap_with_spin_orbit_eV": 0.0, "states_at_fermi_level_with_spin_orbit_per_eV_per_atom": 0.34, "dimensions_of_bonding": 3, "is_polar": false, "nearest_neighbours_Å": {"B–B": 1.69, "Co–B": 2.14, "Ta–B": 2.37}, "neighbours": {"Ta1": "11 B at 2.44 to 2.59 Å, 1 Co at 2.84 Å and 8 Ta (4 at 3.11, 2 at 3.16 and 2 at 3.33 Å)", "Ta2": "11 B at 2.37 to 2.46 Å, 2 Co at 2.78 and 2.81 Å and 7 Ta at 3.11 to 3.40 Å", "Co": "10 B (4 at 2.14, 4 at 2.16 and 2 at 2.34 Å) and 5 Ta (2 at 2.78, 2 at 2.81 and 1 at 2.84 Å)", "B1": "2 B at 1.82 Å (96° apart), 2 Co at 2.34 Å and 5 Ta (4 at 2.38 and 1 at 2.59 Å)", "B2": "3 B (1 at 1.70 and 2 at 1.80 Å) and 6 Ta at 2.38 to 2.49 Å", "B3": "3 B (1 at 1.70, 1 at 1.72 and 1 at 1.76 Å), 2 Co at 2.16 Å and 4 Ta (2 at 2.42 and 2 at 2.44 Å)", "B4": "3 B (1 at 1.69, 1 at 1.76 and 1 at 1.82 Å), 2 Co at 2.14 Å and 4 Ta (2 at 2.37 and 2 at 2.44 Å)"}, "shortest_distances_of_other_pairs_Å": {"Co–Co": 3.16}, "lowest_mixture_of_other_formulas": [{"formula": "Ta5B12", "space_group": "R-3m", "share_of_atoms": 0.662, "formation_energy_eV_per_atom": -0.711, "structure_is_from": "our own calculations"}, {"formula": "TaCoB2", "space_group": "Pnma", "share_of_atoms": 0.312, "formation_energy_eV_per_atom": -0.63, "structure_is_from": "our own calculations"}, {"formula": "CoB", "space_group": "Pnma", "share_of_atoms": 0.026, "formation_energy_eV_per_atom": -0.287, "structure_is_from": "the Materials Project"}], "energy_above_that_mixture_meV_per_atom": 79}, "structure": {"cell": {"a": 3.163, "b": 14.301, "c": 8.706}, "sites": [["Ta", "4c", 0, 0.2481, 0.25], ["Ta", "8f", 0, 0.1071, 0.5547], ["Co", "4c", 0, 0.0498, 0.25], ["B", "4c", 0, 0.4295, 0.25], ["B", "8f", 0, 0.2727, 0.5329], ["B", "8f", 0, 0.3674, 0.651], ["B", "8f", 0, 0.4858, 0.5943]], "relaxed_in": "r²SCAN", "before_relaxation": {"source": "a calculated one from the Alexandria database", "space_group": "Cmcm", "cell": {"a": 3.181, "b": 14.4, "c": 8.739}, "sites": [["Ta", "4c", 0, 0.2486, 0.25], ["Ta", "8f", 0, 0.1066, 0.5549], ["Co", "4c", 0, 0.0496, 0.25], ["B", "4c", 0, 0.43, 0.25], ["B", "8f", 0, 0.2727, 0.5324], ["B", "8f", 0, 0.3675, 0.6509], ["B", "8f", 0, 0.4855, 0.5941]]}}, "notes_on_the_results": {"notes": ["The relaxed crystal is itself among the listed phases, one from Alexandria.", "No lower state came from starting with parallel or opposed spins."]}, "run_times": {"relaxation_and_ground_state": ["The learned potential PET-OMat, first guess at the structure, which DFT may not use (22 atoms): 11 s on 4 vCPUs (AMD EPYC).", "r²SCAN single point, 2 runs (22 atoms): 16 s (192 k-points, light settings) and 25 s (81 k-points, spin-polarised) on 4 vCPUs (AMD EPYC).", "r²SCAN single point, 9 runs: from 9 s (22 atoms, 192 k-points, spin-polarised, light settings) to 40 s (44 atoms, 96 k-points, spin-polarised, light settings) on 16 vCPUs (AMD EPYC), summing to 3.1 min.", "r²SCAN relaxation (22 atoms, 240 k-points, 6 steps): 15 s on 16 vCPUs (AMD EPYC).", "r²SCAN single point with band energies (22 atoms, 240 k-points, bands at 204 k-points): 19 s on 16 vCPUs (AMD EPYC).", "r²SCAN single point with density of states (22 atoms, 108 k-points, 864-point k-mesh for the density of states): 12 s on 16 vCPUs (AMD EPYC).", "r²SCAN+SOC single point with density of states (22 atoms, 108 k-points, 864-point k-mesh for the density of states): 46 s on 16 vCPUs (AMD EPYC).", "Together these used 78 vCPU-minutes."]}}